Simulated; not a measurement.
{"formula": "ZnGa2GeN4", "space_group": "I-42m", "property": "point defect", "of": {"defect": "Al on Ge's site"}, "method": {"name": "r²SCAN supercell at one k-point, searched from several starting structures in PBEsol, relaxed in VASP, given its energies by single points in our DFT code, corrected for its size, and set against HSE06's band edges", "program": "VASP 6.6.1 for the supercells' structures, with our DFT code for their energies, our DFT code for the band edges and the permittivity, and pydefect 0.10.1 for the correction", "known_error": "Twenty-four acceptors' levels were 0.26 eV from measured ones on average, and mostly too deep, and localised holes were up to 0.8 eV too deep; formation energies were 0.5 eV off for Schottky and Frenkel pairs, nearly all in halides, and a like calculation of neutral oxygen vacancies was 0.8 eV off. All those tests but the oxygen vacancies' had VASP's energies for the supercells, and not our DFT code's. The cells weren't relaxed again in our DFT code, which would usually change the energies only slightly."}, "notes": ["Charges from +1 to −1 were calculated, in a supercell of 80 atoms whose images lie 10.0 Å apart. There, at one mean-value k-point, away from Γ, VASP relaxed nine defect structures with PBEsol, and then, with r²SCAN, the best at each charge that the defect held. A relaxation stops, often at its first step in the second functional, once it is predicted to gain under 4 meV more in the first or 8 meV in the second, and that gain is counted. One that runs out of steps may have up to 50 meV left. The size correction (after Kumagai and Oba) uses a static permittivity of 9.9 to 10.1 by axis.", "The remaining notes are on the crystal's structure and ground state.", "The gap in r²SCAN is typically 20 to 30% too narrow, by our tests."], "caution": "Some of these results are doubtful; see the notes after them.", "values": {"host_band_gap_eV": 2.99, "stable_charges": null, "transition_levels": [{"charges": "0/-1", "above_valence_band_eV": null, "below_conduction_band_eV": null}], "formation_energy_with_fermi_level_at_valence_band_top_eV": {"+1": null, "0": 2.35, "-1": 2.72}, "formation_energy_with_fermi_level_in_mid_gap_eV": 1.22, "growth_for_these_energies": {"chemical_potentials_from_elements_at_0_K_eV": {"Al": -2.59, "Ge": 0.0}, "in_equilibrium_with": ["the phases into which the crystal would decompose, in its place", "elemental Ge", "elemental Zn", "solid ZnGeN₂ from the Materials Project", "solid AlN from the Materials Project"]}, "unpaired_electrons": {"0": 1, "-1": 0}}, "structure": {"cell": {"a": 4.524, "c": 8.867}, "sites": [["Zn", "2a", 0, 0, 0], ["Ga", "4d", 0, 0.5, 0.25], ["Ge", "2b", 0, 0, 0.5], ["N", "8i", 0.234, 0.234, 0.3748]], "relaxed_in": "r²SCAN", "starting_structure": "a calculated one from the Alexandria database"}, "ground_state": {"method": "r²SCAN", "program": "our DFT code", "energy_above_hull_meV_per_atom": 6, "magnetic_order": "none"}, "notes_on_the_results": {"notes": ["Aligned by the mean electrostatic potential, HSE06's valence-band top lies 0.61 eV below r²SCAN's, and its conduction-band bottom 0.28 eV above r²SCAN's, whose gap is 2.11 eV with the supercell's settings. Unless it is said below, a deep level stays put while those edges move, so its depth changes by that edge's shift.", "The formation energies and levels are from single points in our DFT code with r²SCAN, at the same k-point, on the structures that VASP relaxed: the perfect cell's and the defect's at charges of +1 and −1, and also as the trapped hole distorts it. The elements' energies are our DFT code's too, as the chemical potentials are. The structures, the spins, the orbitals that decide which states count and the relaxation that follows a capture are VASP's. So are r²SCAN's own gap and band edges above.", "At the level (0/−1) the hole is localised on and around one N (one with 1 Al, 2 Ga and 1 Zn neighbours), though it is at the point of spreading. Its energy is taken from the orbital that it empties, in the distorted cell with that orbital filled, since r²SCAN would spread it out, and moves with the valence-band top from r²SCAN to HSE06. In our tests holes that spread this far over their neighbours came out 0.2 to 0.3 eV too deep in a cell of the usual size. It isn't known whether the defect can turn positive, since no starting structure put a second hole into the first one's distortion.", "At a charge of −1, it has 4 N at 1.87 Å, where Ge had 4 N at 1.86 Å. At a charge of 0 the defect has the localised hole. 25% of its orbital is on one N, with 15% on another N and 8% on one Zn nearby. The first N's bond to Al, of 1.87 Å, lengthens by 0.02 Å, its 2 bonds to Ga, of 1.92 Å, lengthen by 0.02 Å, and its bond to Zn, of 2.00 Å, lengthens by 0.16 Å.", "At a charge of +1 it or the atoms near it can rearrange, but the best such structure that was found didn't come out stable: it has 4 N at 1.80 to 1.86 Å, where Ge had 4 N at 1.86 Å, and lies 0.3 Å off the site, and 2 N atoms have moved 0.7 to 0.8 Å off their sites, and two N have formed a bond of 1.63 Å.", "By these energies the crystal can't form from N₂ at 1000 K and 1 bar (−1.03 eV for N), so, of the growths that its competing phases allow, the one that needs the least of that gas is taken, whether or not it is the best. These energies put the crystal 6 meV per atom above its competing phases of other formulas, which is within the functional's error, so it is taken as level with them, which narrows the chemical potentials' range or fixes them.", "The following capture's numbers are only for information, and aren't settled, since the carrier is loosely trapped, and in GaN such a one's emission came out 0.8 eV too low. At a charge of 0 the defect can capture an electron from the conduction-band bottom, which frees 2.62 eV. The atoms then move, by 1.1 amu^½ Å in mass-weighted distance, and give 0.41 eV to phonons, so the emission peaks at 2.21 eV. Of that relaxation, 0.15 eV is the correction for the cell's size, mostly for the ions' polarisation beyond it. The motion and its forces are only those within the cell. By the forces that set off that motion, the phonons' mean energy is 61 meV, and so the Huang–Rhys factor is 6.7. That makes the band 0.37 eV wide at half its height in the cold, and 0.41 eV at 300 K. The two states' parabolas cross 3.0 eV up, which is the classical barrier to capture without light. Any error in HSE06's gap passes into these energies.", "With the Fermi level less than 0.27 eV below the conduction-band bottom its energy is below zero, so it would form until it had pushed the Fermi level back.", "Only the nearest neighbours are listed, so longer bonds may be left out. HSE06 often makes so wide a gap too narrow, by a few tenths of an eV or, in the widest, by over 2 eV, so levels may lie further from one edge or both than is given, and one just inside the true gap may be missed. The edges' error also passes into the formation energies of charged states, and of those with a shallow or localised carrier.", "With two or more holes, this defect may have a lower structure than the search found, since the atoms around it can then bond or move in more ways than were tried. So the values that this is likeliest to change aren't given, and the others are for the structures that were found."]}, "run_times": {"this_property": ["Our DFT code, r²SCAN single point, 5 runs: from 7 s (8 atoms, 5×5×5 k-mesh) to 31 s (80 atoms, 1 k-point) on 4 vCPUs, summing to 2.1 min.", "Our DFT code, HSE06 single point (8 atoms, 5×5×5 k-mesh): 13 s on 16 vCPUs (AMD EPYC).", "Our DFT code, r²SCAN single point with band energies, 2 runs (8 atoms, 245 k-points): 8 s (bands at 4 k-points) and 11 s (bands at 20 k-points) on 4 vCPUs.", "Our DFT code, r²SCAN DFPT Γ-point phonons, permittivity and Born charges with their ground state (8 atoms, 147 k-points, further k-points of its own for the field's response): 83 s on 4 vCPUs (Intel Xeon Platinum 8488C).", "pydefect, finite-size charge corrections, 12 runs: 2 to 4 s each on 4 vCPUs (Intel Xeon), summing to 30 s.", "Its runs, timed or not, include those on the perfect crystal, and any on an element, but not those behind its hull of competing phases."]}}